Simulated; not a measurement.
{"formula": "C6H16Cl4CoN2", "space_group": "C2/c", "property": "relaxed structure and formation energy", "method": {"name": "r²SCAN+rVV10", "program": "dft", "known_error": "On molecular and organic crystals with hydrogen in our tests, none with a Hubbard U, it put 14 formation energies 0.1 eV per atom below their measured enthalpies, and made volumes 5% too small, on average. Its competing phases and elements may have used any of our builds. Put on one zero, their energies agreed within 0.13 meV per atom in nine of ten, but about one magnetic run in fifty ended in another state."}, "notes": ["The hull is built from a list of measured and predicted phases of these elements, in the same method. Most of those were relaxed by a learned potential and then loosely by DFT, which in a few left the potential's cell as it was.", "In our tests the cohesive energies of 22 transition metals missed by 0.4 eV per atom on average, and a compound carries its elements' errors in proportion.", "The formation energy leaves out zero-point energy, which matters with so much hydrogen, and in our tests those of compounds rich in N–H bonds lay 0.06 to 0.19 eV per atom below their measured enthalpies.", "The cohesive energy is relative to free atoms, and not to free molecules.", "An organic compound can lie far above the hull and still keep, since its bonds change only over high barriers.", "The groups are judged by their atoms' distances, and leave out bonds to metals.", "A label such as H1 counts that element's sites, in the structure's order.", "The formation energy is relative to N₂ molecules, H₂ molecules, ferromagnetic fcc Co (lower in r²SCAN+rVV10 than its usual form), graphite and Cl₂ molecules.", "Our list of phases has no other structure of this formula, so none was compared.", "Without a U, the gap in r²SCAN+rVV10 of a compound with moments on an open d shell can be several times too narrow.", "r²SCAN+rVV10 can choose the wrong magnetic order, or give one to a crystal that really has none."], "caution": "Some of these results are doubtful; see the notes after them.", "values": {"formation_energy_eV_per_atom": -0.419, "energy_above_hull_meV_per_atom": 73, "cohesive_energy_eV_per_atom": 3.99, "band_gap_eV": 2.22, "gap_is_direct": true, "least_direct_gap_eV": 2.22, "density_g_per_cm3": 1.74, "volume_Å3_per_atom": 10.43, "magnetic_order": "ferromagnetic", "kind_of_order_is_decided_in_this_method": false, "net_moment_μB_per_formula_unit": 3.0, "covalent_groups_of_non_metals_per_formula_unit": {"C6H16N2": 1}, "dimensions_of_bonding": 0, "is_polar": false, "nearest_neighbours_Å": {"N–H": 1.03, "H–C": 1.09, "H–Cl": 2.12, "Co–Cl": 2.25}, "neighbours": {"N": "2 H at 1.03 and 1.04 Å (108° apart) and 2 C at 1.49 and 1.50 Å (C–N–C 114°)", "H1": "1 N at 1.04 Å, facing 1 Cl at 2.12 Å (N–H···Cl 168°)", "H2, H3, H4, H5, H6 and H8": "1 C at 1.09 Å", "H7": "1 N at 1.03 Å, facing 1 Cl at 2.30 Å (N–H···Cl 145°)", "Co": "4 Cl (2 at 2.25 and 2 at 2.27 Å) [CoCl₄ tetrahedron, angles 104 to 115°]", "C1": "3 H at 1.09 Å and 1 C at 1.51 Å", "C2": "1 H at 1.09 Å, 1 N at 1.50 Å and 2 C at 1.51 Å", "C3": "2 H at 1.09 Å (110° apart), 1 N at 1.49 Å and 1 C at 1.51 Å (N–C–C 111°)", "Cl1": "1 Co at 2.25 Å", "Cl2": "1 H at 2.12 Å (bonded to another atom) and 1 Co at 2.27 Å"}, "lowest_mixture_of_other_formulas": [{"formula": "NH4Cl", "space_group": "P-43m", "share_of_atoms": 0.414, "formation_energy_eV_per_atom": -0.706, "structure_is_from": "the Materials Project"}, {"formula": "CH4", "space_group": "I-43m", "share_of_atoms": 0.345, "formation_energy_eV_per_atom": -0.258, "structure_is_from": "the Materials Project"}, {"formula": "C", "share_of_atoms": 0.138}, {"formula": "CoCl2", "space_group": "R-3m", "share_of_atoms": 0.103, "formation_energy_eV_per_atom": -1.074, "structure_is_from": "the Materials Project"}], "energy_above_that_mixture_meV_per_atom": 73}, "measured": ["Measured at an unlisted temperature: a = 7.643 Å, b = 11.935 Å, c = 14.006 Å and β = 95.52° (Landolsi and Abid, Acta Crystallographica E, 2021; COD 2243788). The relaxed volume is 4.8% smaller. In the measured cell, the relaxed fractional coordinates put every atom but H within 0.08 Å of its measured place, and every H within 0.24 Å. A measured place of H is often rough, above all where it was found with X-rays, which hardly see H and put it too near the atom that it is bonded to.", "Measured: volume 10.96 Å³/atom (293 K, diffraction)."], "structure": {"cell": {"a": 7.554, "b": 11.671, "c": 13.8, "beta": 95.82}, "sites": [["N", "8f", 0.0761, 0.0127, 0.4105], ["H", "8f", 0.0278, 0.0106, 0.6412], ["H", "8f", 0.0486, 0.2905, 0.0706], ["H", "8f", 0.0768, 0.2259, 0.3442], ["H", "8f", 0.1517, 0.1886, 0.1535], ["H", "8f", 0.1443, 0.1416, 0.5118], ["H", "8f", 0.1488, 0.1595, 0.9282], ["H", "8f", 0.1847, 0.0335, 0.3741], ["H", "8f", 0.2464, 0.0654, 0.0206], ["Co", "4e", 0, 0.5289, 0.25], ["C", "8f", 0.0285, 0.2106, 0.1088], ["C", "8f", 0.0253, 0.1172, 0.4644], ["C", "8f", 0.1242, 0.0871, 0.9749], ["Cl", "8f", 0.0509, 0.3673, 0.6182], ["Cl", "8f", 0.2467, 0.418, 0.2769]], "relaxed_in": "r²SCAN+rVV10", "before_relaxation": {"source": "a measured one from the Crystallography Open Database", "space_group": "C2/c", "cell": {"a": 7.643, "b": 11.935, "c": 14.006, "beta": 95.52}, "sites": [["N", "8f", 0.075, 0.0119, 0.4116], ["H", "8f", 0.0152, 0.0061, 0.6305], ["H", "8f", 0.0527, 0.2732, 0.0714], ["H", "8f", 0.0746, 0.2236, 0.358], ["H", "8f", 0.1218, 0.1842, 0.1483], ["H", "8f", 0.1309, 0.138, 0.5076], ["H", "8f", 0.1439, 0.1507, 0.9356], ["H", "8f", 0.1661, 0.0276, 0.3789], ["H", "8f", 0.2258, 0.0702, 0.0166], ["Co", "4e", 0, 0.53, 0.25], ["C", "8f", 0.0225, 0.2073, 0.1056], ["C", "8f", 0.0282, 0.1142, 0.4651], ["C", "8f", 0.1202, 0.0864, 0.9748], ["Cl", "8f", 0.0485, 0.3706, 0.6179], ["Cl", "8f", 0.247, 0.4223, 0.2765]]}}, "notes_on_the_results": {"notes": ["DFT reaches this structure both by itself and after a learned potential has taken the relaxation's first steps. No distortion of lower symmetry was looked for, except any that an order of spins or orbitals brings, so the crystal may be unstable against one.", "Another state ties with parallel spins, which are shown by convention.", "The lowest orders that were compared lie within 1 meV per magnetic atom of each other, so in this method the crystal would order only below about 10 K, if at all, unless other pairs of spins couple more strongly.", "The strongest bonds, judged by their lengths, form separate C₆H₁₆N₂ and CoCl₄ groups, and the shortest contact between those is H–Cl at 2.12 Å. Between atoms other than H it is N–Cl at 3.14 Å.", "The relaxed crystal is itself among the listed phases, and the Materials Project or the COD lists a sample in its space group.", "The magnetic order is undecided, since the lowest states are too close to rank with confidence.", "The band gap is direct, at the zone-boundary point k = (0.5, 0.5, −0.5). Both edges of the gap belong to the minority spin. Here k is in the reciprocal axes of the conventional cell."]}, "run_times": {"relaxation_and_ground_state": ["The learned potential PET-OMat, first guess at the structure, which DFT may not use (58 atoms): 21 s on 4 vCPUs (AMD EPYC).", "r²SCAN+rVV10 single point, 15 runs: from 6 s (58 atoms, 12 k-points, light settings) to 22 s (116 atoms, 9 k-points, spin-polarised, light settings) on 16 vCPUs (AMD EPYC), summing to 3.0 min.", "r²SCAN+rVV10 relaxation, 6 runs (spin-polarised): from 15 s (58 atoms, 18 k-points, 2 steps) to 1.8 min (116 atoms, 54 k-points, 2 steps) on 16 vCPUs (AMD EPYC), summing to 4.0 min.", "r²SCAN+rVV10 single point with band energies, 2 runs (58 atoms, 108 k-points, spin-polarised): 52 s (bands at 32 k-points) and 67 s (bands at 56 k-points) on 16 vCPUs (AMD EPYC).", "Together these used 2.4 vCPU-hours."]}}